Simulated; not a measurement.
{"subject": "A step of wet etching: the Si–H bond of SiH(GeH₃)F–H, attacked in water by water, with 3 further water molecules", "context": "The cluster is a free molecule that stands for one site of SiGe, with no lattice to hold it. The etchant is met in rinses and every aqueous bath. Clusters and etchants are crossed systematically, so this needn't be a workable etch, and one step's rate isn't a film's etch rate.", "cluster_smiles": "F[SiH:1]([GeH3])[H:2]", "etchant_smiles": "[OH2:3]", "numbered_atoms": "1 is the centre, 2 leaves it, and 3 or an atom like it attacks. Protons on N, O, S and halogens are free to move, so the names are of the starting forms.", "total_charge": 0, "method": {"search": "A learned potential (OrbMol-v2), with a correction for the solvent that we fitted to DFT, searched at random for the complexes, intermediates and saddles, with protons passing directly or by way of the other molecules. It kept only paths on which the named etchant breaks the named bond, though a water may bind the centre too, and which leave the cluster's other bonds whole. So an attack by another of the molecules, on another bond or on a capping group may be faster. Most of that search ran on a quicker network that we taught to copy the potential, which then refined the lowest. All structures are closed shells, so no path by way of radicals, or of the solid's own electrons and holes, was searched.", "structures_and_vibrations": "B3LYP-D4 in PySCF, in a C-PCM continuum of water with SMD's radii (but at least 2 Å for metals), then converged the lowest candidates, followed each saddle downhill to both its ends by relaxations in short steps, and gave the vibrations, by differences of its forces. Its basis is def2-SVP on H to F, and def2-TZVP on heavier atoms without the main groups' f functions, with diffuse functions on N, chalcogens and halogens. Every structure, vibration and energy here is from DFT or beyond. ", "energies": "Final energies are single points by PySCF, in the def2-TZVPD basis with density fitting, in SMD's continuum of water at 25 °C, with SMD18's radii for Br and I and at least 2 Å for each metal. Elements past Kr have def2's scalar-relativistic core potentials, and there is no other relativity, no spin–orbit coupling and no counterpoise correction. The second continuum is C-PCM, with 1.2 times the van der Waals radii (1.32 Å for H, and at least 2.4 Å for metals) and no surface tensions. The values in a vacuum are on the same structures. There most ions with two or more negative charges don't bind their last electrons, which only the basis holds in. CCSD(T) is a composite estimate of its basis limit in a vacuum, with ωB97M-V's solvation energy added: Hartree–Fock in quadruple zeta, MP2's correlation extrapolated from triple and quadruple zeta (both by PySCF), and Psi4's DLPNO-CCSD(T) less its local MP2 in triple zeta, with its normal cut-offs, but for a tight one on pairs and looser ones on triples. The bases are jun-cc-pV(n+d)Z for H, B to F and Al to Cl, cc-pwCVnZ for the d block, and aug-cc-pwCVnZ less its highest diffuse shell for the heavier p block, with core potentials from Cu on. The d block's outer cores and the heavier p block's d shells are correlated, and other cores are frozen. On 14 small reactions of ours, the local approximation was 0.014 eV (0.6% of their mean size) from canonical CCSD(T) on average, and at most 0.04 eV (3%), and bound every complex a little too weakly.", "charges_and_bond_orders": "Charges, Wiberg's bond orders (both in intrinsic atomic orbitals) and frontier levels are ωB97M-V's in SMD. Atoms are numbered by their lines in that point's own structure, and angles are in degrees.", "free_energies": "A free energy adds to each method's energy the zero-point and thermal terms of a rigid rotor and harmonic oscillator, with Grimme's free-rotor entropy for soft modes, at 1 mol/L. Each state is the lowest arrangement that was found for it, with no symmetry number or entropy of conformers, so values are for one bond. Changes of conformer and of hydrogen bonds, the moves of protons away from an intermediate's centre or within the reactants' and products' complexes, and a metal's uptake of water are all taken to be fast.", "barriers_and_rates": "The barrier is the largest rise in free energy along the path, from the separate reactants, their complex, or any intermediate that is reached before that rise's top. B3LYP-D4, with estimated thermal terms, judges which minima off the path are so reached. But where such a minimum seemed deep enough to raise the barrier, and its way in lay within about 30 kJ/mol of that top, ωB97M-V at 25 °C settles it for all methods. Every method's barrier is along the path that is lowest by ωB97M-V, which needn't be its own lowest. Rates are Eyring's, with no tunnelling or recrossing. The continuum is that of pure water at 25 °C at every temperature, which is a rough stand-in for a hot or concentrated bath, and its own entropy is counted in the energy. Bringing molecules together costs a gas's entropy here, so a barrier from the separate reactants probably grows too fast with temperature, by roughly 15 kJ/mol in 100 K, and these rates give no reliable activation energy."}, "known_errors": "These calculations missed their check against measurements, in every method. On 31 measured rates of molecules in water, ωB97M-V's barriers are 13 kJ/mol (17%) off on average, which is over a hundredfold in rate. It orders 49 of 53 clearly different pairs of molecules' rates rightly, but its differences are about as far off as the measured ones are large. Against 19 etch rates of Si, Ge and their compounds, each taken as one site's barrier, it's 27 kJ/mol (30%) off, and orders only 16 of 21 clear pairs rightly, so it doesn't predict selectivities. Its 22 activation energies are 30 kJ/mol (51%) too low on average. No molecule tested an oxidation, fluoride's attack on Si, or any bond of Si or Ge but Si–O, and nothing tested HfO₂, ZrO₂, a low-k film or any III–V compound but AlN. For Si–Si and Si–H bonds, ωB97M-V's barriers are 4 kJ/mol (5%) off on average against five etch rates of silicon, in baths with no oxidant. In our own tests, three new searches in place of the one, with an earlier and less thorough way of following them up, moved 102 barriers by 4 kJ/mol (6%) on average, 13 of them by over 10, and by at most 26. Converging and vibrating the structures again in a triple-zeta basis on every atom moved 21 smaller cases' barriers by 1.2 kJ/mol (1.4%) on average, and by at most 4. The forces leave out the grid's response. Adding it, on a finer grid, moved 34 structures' free energies by 0.3 kJ/mol on average (0.4% of a typical barrier), and by at most 3.", "separate_reactants": {"about": "The zero of every level is the cluster alone at 1 mol/L, and the etchant together with its waters at 13.8 mol/L, which is pure water's 55.3 shared among such clusters, each in the continuum.", "cluster": {"centre": "Si2", "centre's_charge": 0.96, "centre's_neighbours": [{"atoms": "Si2–H4", "group": "H, which leaves", "length_ang": 1.482, "bond_order": 0.92, "charge": -0.16}, {"atoms": "Si2–F1", "group": "F", "length_ang": 1.641, "bond_order": 0.6, "charge": -0.6, "hydrogen_bonds_accepted": 0, "angle_from_the_leaving_atom": 106}, {"atoms": "Si2–Ge3", "group": "GeH₃", "length_ang": 2.388, "bond_order": 0.97, "charge": 0.2, "angle_from_the_leaving_atom": 113}, {"atoms": "Si2–H5", "group": "H", "length_ang": 1.482, "bond_order": 0.92, "charge": -0.16, "angle_from_the_leaving_atom": 110}], "highest_filled_eV": -10.091, "lowest_empty_eV": 0.988}, "etchant_with_its_waters": {"molecules": "4 H₂O", "highest_filled_eV": -11.552}}, "mechanism": "associative: the centre takes a new group, and the bond breaks afterwards", "lowest_path_found": [{"point": "the reactants' complex", "molecules": "GeSiH₅F + 4 H₂O", "free_energy_at_25_C_kJ_per_mol": {"ωB97M-V": 18.4, "PBE0-D3(BJ)": 19.5, "r²SCAN-D4": 19.0, "LC-ωPBE-D3(BJ)": 19.2, "CCSD(T)": 24.3, "ωB97M-V in C-PCM": 20.8}, "energy_without_thermal_terms_by_ωB97M-V_kJ_per_mol": -25.7, "centre": "Si2", "centre's_charge": 0.94, "centre's_neighbours": [{"atoms": "Si2–H4", "group": "H, which leaves", "length_ang": 1.477, "bond_order": 0.92, "charge": -0.16}, {"atoms": "Si2–F1", "group": "F", "length_ang": 1.666, "bond_order": 0.55, "charge": -0.62, "hydrogen_bonds_accepted": 0, "angle_from_the_leaving_atom": 102}, {"atoms": "Si2–Ge3", "group": "GeH₃", "length_ang": 2.39, "bond_order": 0.97, "charge": 0.19, "angle_from_the_leaving_atom": 116}, {"atoms": "Si2–H9", "group": "H", "length_ang": 1.477, "bond_order": 0.92, "charge": -0.16, "angle_from_the_leaving_atom": 114}]}, {"point": "saddle 1", "what": "Between the two ends of its descents, Si2–O7 forms, H16 moves from O6 to O5 and H18 moves from O7 to O6.", "unstable_mode_per_cm": "340i", "that_mode_mostly_changes": ["O6–H16", "O5–H16"], "free_energy_at_25_C_kJ_per_mol": {"ωB97M-V": 66.5, "PBE0-D3(BJ)": 58.6, "r²SCAN-D4": 53.0, "LC-ωPBE-D3(BJ)": 61.6, "CCSD(T)": 82.3, "ωB97M-V in C-PCM": 76.2}, "energy_without_thermal_terms_by_ωB97M-V_kJ_per_mol": 18.7, "centre": "Si2", "centre's_charge": 0.97, "centre's_neighbours": [{"atoms": "Si2–H4", "group": "H, which leaves", "length_ang": 1.49, "bond_order": 0.89, "charge": -0.2}, {"atoms": "Si2–F1", "group": "F", "length_ang": 1.774, "bond_order": 0.42, "charge": -0.69, "hydrogen_bonds_accepted": 0, "angle_from_the_leaving_atom": 90}, {"atoms": "Si2–Ge3", "group": "GeH₃", "length_ang": 2.407, "bond_order": 0.93, "charge": 0.14, "angle_from_the_leaving_atom": 121}, {"atoms": "Si2–O7", "group": "OH", "length_ang": 1.884, "bond_order": 0.45, "charge": -0.85, "hydrogen_bonds_accepted": 2, "angle_from_the_leaving_atom": 90}, {"atoms": "Si2–H9", "group": "H", "length_ang": 1.49, "bond_order": 0.89, "charge": -0.2, "angle_from_the_leaving_atom": 119}], "other_changing_bonds": [{"atoms": "O5–H16", "length_ang": 1.143, "bond_order": 0.49}, {"atoms": "O6–H16", "length_ang": 1.289, "bond_order": 0.35}, {"atoms": "O6–H18", "length_ang": 1.025, "bond_order": 0.66}, {"atoms": "O7–H18", "length_ang": 1.565, "bond_order": 0.18}]}, {"point": "intermediate 1", "what": "an adduct", "molecules": "GeSiH₆OF⁻ + H₃O⁺ + 2 H₂O", "free_energy_at_25_C_kJ_per_mol": {"ωB97M-V": 65.2, "PBE0-D3(BJ)": 58.4, "r²SCAN-D4": 52.3, "LC-ωPBE-D3(BJ)": 60.5, "CCSD(T)": 80.5, "ωB97M-V in C-PCM": 74.0}, "energy_without_thermal_terms_by_ωB97M-V_kJ_per_mol": 18.5, "centre": "Si2", "centre's_charge": 0.97, "centre's_neighbours": [{"atoms": "Si2–H4", "group": "H, which leaves", "length_ang": 1.49, "bond_order": 0.89, "charge": -0.21}, {"atoms": "Si2–F1", "group": "F", "length_ang": 1.785, "bond_order": 0.41, "charge": -0.69, "hydrogen_bonds_accepted": 0, "angle_from_the_leaving_atom": 90}, {"atoms": "Si2–Ge3", "group": "GeH₃", "length_ang": 2.404, "bond_order": 0.93, "charge": 0.13, "angle_from_the_leaving_atom": 121}, {"atoms": "Si2–O7", "group": "OH", "length_ang": 1.866, "bond_order": 0.46, "charge": -0.85, "hydrogen_bonds_accepted": 2, "angle_from_the_leaving_atom": 91}, {"atoms": "Si2–H9", "group": "H", "length_ang": 1.491, "bond_order": 0.89, "charge": -0.21, "angle_from_the_leaving_atom": 118}], "imaginary_modes_counted_as_real_per_cm": ["8i"]}, {"point": "saddle 2", "what": "Between the two ends of its descents, Si2–H4 breaks and H17 moves from O7 to H4.", "unstable_mode_per_cm": "939i", "that_mode_mostly_changes": ["O7–H17", "H4–H17"], "free_energy_at_25_C_kJ_per_mol": {"ωB97M-V": 76.1, "PBE0-D3(BJ)": 64.2, "r²SCAN-D4": 52.6, "LC-ωPBE-D3(BJ)": 74.3, "CCSD(T)": 86.8, "ωB97M-V in C-PCM": 81.7}, "energy_without_thermal_terms_by_ωB97M-V_kJ_per_mol": 41.5, "centre": "Si2", "centre's_charge": 1.18, "centre's_neighbours": [{"atoms": "Si2–H4", "group": "H, which leaves", "length_ang": 1.738, "bond_order": 0.38, "charge": -0.27}, {"atoms": "Si2–F1", "group": "F", "length_ang": 1.71, "bond_order": 0.48, "charge": -0.65, "hydrogen_bonds_accepted": 0, "angle_from_the_leaving_atom": 177}, {"atoms": "Si2–Ge3", "group": "GeH₃", "length_ang": 2.393, "bond_order": 0.91, "charge": 0.15, "angle_from_the_leaving_atom": 86}, {"atoms": "Si2–O5", "group": "OH", "length_ang": 1.693, "bond_order": 0.69, "charge": -0.88, "hydrogen_bonds_accepted": 1, "angle_from_the_leaving_atom": 86}, {"atoms": "Si2–H9", "group": "H", "length_ang": 1.484, "bond_order": 0.86, "charge": -0.2, "angle_from_the_leaving_atom": 83}], "other_changing_bonds": [{"atoms": "H4–H17", "length_ang": 1.001, "bond_order": 0.39}, {"atoms": "O7–H17", "length_ang": 1.233, "bond_order": 0.42}]}, {"point": "the products' complex", "molecules": "GeSiH₅OF + H₂ + 3 H₂O", "free_energy_at_25_C_kJ_per_mol": {"ωB97M-V": -63.5, "PBE0-D3(BJ)": -58.6, "r²SCAN-D4": -68.7, "LC-ωPBE-D3(BJ)": -61.3, "CCSD(T)": -61.1, "ωB97M-V in C-PCM": -60.6}, "energy_without_thermal_terms_by_ωB97M-V_kJ_per_mol": -88.0, "centre": "Si2", "centre's_charge": 1.31, "centre's_neighbours": [{"atoms": "Si2–H4", "group": "H₂, which leaves", "length_ang": 3.911, "bond_order": 0, "charge": 0.01}, {"atoms": "Si2–F1", "group": "F", "length_ang": 1.636, "bond_order": 0.6, "charge": -0.6, "hydrogen_bonds_accepted": 0}, {"atoms": "Si2–Ge3", "group": "GeH₃", "length_ang": 2.39, "bond_order": 0.93, "charge": 0.15}, {"atoms": "Si2–O5", "group": "OH", "length_ang": 1.638, "bond_order": 0.8, "charge": -0.91, "hydrogen_bonds_accepted": 1}, {"atoms": "Si2–H9", "group": "H", "length_ang": 1.477, "bond_order": 0.89, "charge": -0.18}]}], "barrier": {"at_25_C_kJ_per_mol": {"ωB97M-V": 76.1, "PBE0-D3(BJ)": 64.2, "r²SCAN-D4": 53.0, "LC-ωPBE-D3(BJ)": 74.3, "CCSD(T)": 86.8, "ωB97M-V in C-PCM": 81.7}, "range_over_the_methods_kJ_per_mol": 33.8, "that_range_as_percent_of_ωB97M-V's_barrier": 44, "by_ωB97M-V_it_runs": "from the separate reactants to saddle 2", "its_parts_by_ωB97M-V_kJ_per_mol": {"energy_in_a_vacuum": 57.9, "the_continuum": -16.4, "zero_point_energy": -6.1, "thermal_enthalpy": -0.4, "minus_T_times_entropy": 41.1}, "the_same_rise_by_the_structures'_B3LYP-D4_kJ_per_mol": 81.6}, "rates": [{"celsius": 25, "barrier_by_ωB97M-V_kJ_per_mol": 76.1, "log10_of_the_rate_per_second_in_pure_water": {"ωB97M-V": -0.5, "PBE0-D3(BJ)": 1.5, "r²SCAN-D4": 3.5, "LC-ωPBE-D3(BJ)": -0.2, "CCSD(T)": -2.4, "ωB97M-V in C-PCM": -1.5}}, {"celsius": 80, "barrier_by_ωB97M-V_kJ_per_mol": 84.4, "log10_of_the_rate_per_second_in_pure_water": {"ωB97M-V": 0.4, "PBE0-D3(BJ)": 2.1, "r²SCAN-D4": 3.6, "LC-ωPBE-D3(BJ)": 0.6, "CCSD(T)": -1.2, "ωB97M-V in C-PCM": -0.4}}, {"celsius": 160, "barrier_by_ωB97M-V_kJ_per_mol": 96.5, "log10_of_the_rate_per_second_in_pure_water": {"ωB97M-V": 1.3, "PBE0-D3(BJ)": 2.8, "r²SCAN-D4": 3.6, "LC-ωPBE-D3(BJ)": 1.5, "CCSD(T)": 0.0, "ωB97M-V in C-PCM": 0.6}}], "other_minima": [{"point": "intermediate 2", "what": "an adduct", "molecules": "GeSiH₇OF + 3 H₂O", "free_energy_at_25_C_kJ_per_mol": {"ωB97M-V": 18.5, "PBE0-D3(BJ)": 20.3, "r²SCAN-D4": 20.5, "LC-ωPBE-D3(BJ)": 19.2, "CCSD(T)": 25.8, "ωB97M-V in C-PCM": 21.5}, "energy_without_thermal_terms_by_ωB97M-V_kJ_per_mol": -28.7, "centre": "Si2", "centre's_charge": 0.94, "centre's_neighbours": [{"atoms": "Si2–H4", "group": "H, which leaves", "length_ang": 1.478, "bond_order": 0.91, "charge": -0.18}, {"atoms": "Si2–F1", "group": "F", "length_ang": 1.7, "bond_order": 0.49, "charge": -0.65, "hydrogen_bonds_accepted": 0, "angle_from_the_leaving_atom": 97}, {"atoms": "Si2–Ge3", "group": "GeH₃", "length_ang": 2.393, "bond_order": 0.96, "charge": 0.17, "angle_from_the_leaving_atom": 118}, {"atoms": "Si2–O6", "group": "OH₂", "length_ang": 2.208, "bond_order": 0.25, "charge": -0.75, "hydrogen_bonds_accepted": 0, "angle_from_the_leaving_atom": 80}, {"atoms": "Si2–H9", "group": "H", "length_ang": 1.478, "bond_order": 0.91, "charge": -0.18, "angle_from_the_leaving_atom": 118}]}], "net_reaction": {"about": "That bond's reaction with the neutral reagent, between separate molecules in the continuum with no explicit water, each at 1 mol/L but for water, which is pure. Against eight measured equilibria, ωB97M-V's net reactions are 28 kJ/mol (109%) too favourable for the four in which HF replaces a borate's OH, and 6 (47%) off on average for the rest.", "smiles": "F[SiH2][GeH3] + O >> O[SiH](F)[GeH3] + [H][H]", "free_energy_at_25_C_kJ_per_mol": {"ωB97M-V": -82.2, "PBE0-D3(BJ)": -74.9, "r²SCAN-D4": -87.5, "LC-ωPBE-D3(BJ)": -78.0, "CCSD(T)": -80.8, "ωB97M-V in C-PCM": -89.7}, "energy_without_thermal_terms_by_ωB97M-V_kJ_per_mol": -70.1}, "other_saddles_or_held_points": {"about": "These are the structures' own B3LYP-D4 energies, with no thermal terms, above the reactants' complex. None is on the paths above.", "list": [{"between": ["the reactants' complex", "intermediate 2"], "is_a_saddle": false, "energy_kJ_per_mol": 12.2, "changing_bonds_ang": ["Si–O 3.37"]}, {"between": ["the products' complex", "intermediate 2"], "is_a_saddle": true, "energy_kJ_per_mol": 77.2, "changing_bonds_ang": ["Si–H 1.70", "H–H 1.04", "O–H 1.55", "O–H 1.03", "O–H 1.18"]}]}, "starts_in_the_search": 10182, "series": ["Si(GeH₃)–H, with H or F on the centre, in which what changes is the number of F groups on the centre", "SiH(GeH₃)F–H with each etchant"], "structures_ang": {"the separate cluster": ["F -0.662 1.178 1.840", "Si -0.801 -0.129 0.857", "Ge 0.796 0.071 -0.906", "H -0.567 -1.313 1.717", "H -2.202 -0.131 0.372", "H 0.481 1.301 -1.776", "H 2.213 0.217 -0.321", "H 0.741 -1.195 -1.783"], "the reactants' complex": ["F -1.052 0.157 -3.987", "Si -0.860 0.565 -2.383", "Ge -0.171 -1.490 -1.375", "H -2.212 1.045 -2.028", "O 1.246 -0.595 2.760", "O -1.380 -0.260 2.022", "O -0.564 1.397 0.041", "O 2.060 1.218 0.846", "H 0.154 1.636 -2.458", "H -1.290 -2.069 -0.485", "H 0.141 -2.528 -2.475", "H 1.089 -1.313 -0.510", "H 1.635 0.008 2.078", "H 1.591 -1.474 2.544", "H -0.463 -0.471 2.333", "H -0.964 0.834 0.758", "H -0.983 2.267 0.127", "H -1.686 -1.069 1.583", "H 1.150 1.344 0.480", "H 2.559 0.796 0.130"], "saddle 1": ["F -1.635 0.931 -3.385", "Si -1.351 0.879 -1.635", "Ge 0.413 -0.731 -1.935", "H -1.055 2.339 -1.628", "O 1.511 -0.854 2.259", "O -0.711 -1.435 1.476", "O -1.039 0.799 0.221", "O 1.344 1.473 1.226", "H -2.757 0.433 -1.419", "H 0.013 -2.136 -1.411", "H 0.820 -0.933 -3.416", "H 1.715 -0.373 -1.174", "H 1.971 1.598 0.497", "H 1.539 -0.803 3.230", "H -0.657 -2.141 0.810", "H 0.473 -1.201 1.930", "H -1.689 1.324 0.715", "H -0.923 -0.578 0.956", "H 0.458 1.300 0.789", "H 1.559 0.110 1.893"], "intermediate 1": ["F -1.405 0.891 -3.457", "Si -1.029 1.056 -1.720", "Ge 0.060 -1.082 -1.854", "H -0.282 2.315 -2.001", "O 1.200 -0.970 2.438", "O -1.183 -0.795 1.748", "O -0.618 1.179 0.096", "O 1.864 0.925 0.957", "H -2.485 1.156 -1.419", "H -0.956 -2.201 -2.206", "H 1.102 -1.111 -3.003", "H 0.806 -1.572 -0.589", "H 1.307 -0.731 3.375", "H 1.582 -0.176 1.844", "H -1.472 -1.567 1.235", "H 0.158 -0.973 2.207", "H -0.973 1.991 0.492", "H -1.056 -0.050 1.078", "H 0.951 1.081 0.556", "H 2.429 0.635 0.224"], "saddle 2": ["F -2.666 -0.341 -2.266", "Si -1.038 -0.431 -1.749", "Ge -0.886 1.803 -0.905", "H 0.628 -0.579 -1.279", "O -1.329 -1.698 -0.665", "O 2.147 1.773 1.472", "O 1.765 -0.729 0.639", "O -0.290 -1.852 1.861", "H -0.501 -0.776 -3.089", "H -0.811 1.787 0.642", "H -2.068 2.725 -1.288", "H 0.414 2.479 -1.399", "H -2.253 -1.995 -0.668", "H 1.297 2.238 1.392", "H 1.084 -1.161 1.239", "H 2.378 1.838 2.413", "H 1.141 -0.635 -0.420", "H 1.903 0.206 0.977", "H -0.169 -2.781 2.109", "H -0.746 -1.871 0.983"], "the products' complex": ["F -2.886 -0.895 1.670", "Si -1.850 -0.555 0.450", "Ge -0.024 -2.088 0.620", "H -0.763 -0.642 -3.306", "O -1.367 1.004 0.595", "O 0.761 1.471 2.074", "O 0.234 1.932 -1.591", "O 2.352 0.976 -0.093", "H -2.665 -0.644 -0.779", "H 0.992 -1.823 -0.507", "H 0.687 -1.909 1.976", "H -0.520 -3.543 0.507", "H -0.441 1.684 -0.925", "H 2.377 0.015 -0.220", "H 0.881 0.798 2.762", "H 1.436 1.259 1.379", "H 1.654 1.291 -0.719", "H 0.043 1.363 -2.353", "H -0.297 -0.898 -2.760", "H -0.602 1.203 1.221"], "intermediate 2": ["F 3.684 1.581 -0.115", "Si 2.096 1.173 -0.564", "Ge 1.597 -0.343 1.220", "H 1.531 2.538 -0.503", "O -2.524 -1.427 0.259", "O 0.054 0.771 -1.300", "O -0.604 -1.848 -1.656", "O -1.902 1.285 0.578", "H 2.416 0.608 -1.891", "H 2.761 -0.445 2.233", "H 0.340 0.094 2.004", "H 1.324 -1.767 0.688", "H -2.355 -0.477 0.451", "H -2.360 -1.885 1.098", "H -0.135 -0.183 -1.501", "H -0.651 1.035 -0.662", "H 0.121 -2.358 -1.261", "H -1.296 -1.807 -0.949", "H -2.595 1.950 0.436", "H -1.502 1.506 1.435"]}, "run_times": ["search by a learned potential (OrbMol-v2) plus a model of solvation, 2 runs (12 to 20 atoms): 287 to 1,243 s each on 16 vCPUs (AMD EPYC).", "convergence of saddles, with the descents to their ends, by B3LYP-D4 in C-PCM water, in PySCF, 4 runs (20 atoms): 361 to 462 s each on 8 vCPUs (AMD EPYC).", "relaxation of the lowest candidates by B3LYP-D4 in C-PCM water, in PySCF, 4 runs (20 atoms): 218 to 280 s each on 8 vCPUs (AMD EPYC, Intel Xeon).", "vibrations by B3LYP-D4 in C-PCM water, in PySCF, 6 runs (20 atoms): 299 to 367 s each on 16 vCPUs (AMD EPYC).", "def2-TZVPD single points in PySCF, in four functionals in SMD water, and in ωB97M-V also in C-PCM and a vacuum, 12 runs (2 to 20 atoms): 5 to 416 s each on 4 vCPUs (AMD EPYC, Intel Xeon).", "search by a learned potential (OrbMol-v2) plus a model of solvation, 4 runs (2 to 9 atoms): 10 to 191 s each on 4 vCPUs (AMD EPYC).", "relaxation of the lowest candidates by B3LYP-D4 in C-PCM water, in PySCF, 5 runs (2 to 12 atoms): 12 to 133 s each on 4 vCPUs (AMD EPYC).", "vibrations by B3LYP-D4 in C-PCM water, in PySCF, 5 runs (2 to 12 atoms): 4 to 235 s each on 4 vCPUs (AMD EPYC, Intel Xeon)."]}